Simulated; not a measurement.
{"formula": "Nb2O5", "space_group": "C2/m", "property": "core-level binding energy in X-ray photoemission", "of": {"line": "Nb 3d5/2"}, "method": {"name": "HSE06 without the valence electrons' spin–orbit coupling, with a core electron taken out of one atom in a supercell of 63 atoms, and the valence electrons relaxed (ΔSCF)", "program": "dft", "known_error": "In our tests without moments, this calculation in HSE06 put 15 measured lines of elements past Ti too low by 0.4 to 2.8 eV, so only differences between one element's crystals should be set against measurements."}, "notes": ["The hole leaves the supercell charged. The DFT code adds 0.46 eV for its periodic images, with the electrons' permittivity of 4.6 to 4.9 that it gives in r²SCAN.", "Counted from the valence band's top, an energy tells as much of that top as of the atom's charge, and a spectrum that is counted from the Fermi level would lie higher.", "The energies are the calculation's own, with no measured line to set their scale. In the supercell, the DFT code's search for a lower state of the electrons was off. Satellites, vibrations and surfaces are left out.", "The remaining notes are on the crystal's structure and ground state.", "The gap in r²SCAN is typically 20 to 30% too narrow, by our tests."], "caution": "The crystal's structure or ground state is in some doubt; see the notes after the results.", "structure": {"cell": {"a": 12.895, "b": 3.824, "c": 3.983, "beta": 90.7}, "sites": [["Nb", "4i", 0.1464, 0, 0.0665], ["O", "2a", 0, 0, 0], ["O", "4i", 0.1488, 0, 0.5121], ["O", "4i", 0.3152, 0, 0.996]], "relaxed_in": "r²SCAN", "starting_structure": "a calculated one from the Materials Project"}, "values": {"binding_energy_from_the_valence_band_top_eV": 203.25, "counted_from": "the valence band's top"}, "ground_state": {"method": "r²SCAN", "program": "dft", "energy_above_hull_meV_per_atom": 8, "magnetic_order": "none"}, "notes_on_the_results": {"notes": ["The same calculation in plain r²SCAN gives 205.04 eV. Part of that difference is the core's own, and alike in all of the element's crystals.", "The energies include +0.05 eV, by which a finer search of the k-points moves their zero in the ground state's own functional.", "The remaining notes are on the crystal's structure and ground state.", "The crystal lies 8 meV per atom above another structure of this formula, a measured one (COD 1528678) in space group C2/c."]}, "run_times": {"this_property": ["HSE06 single point (7 atoms, 81 k-points): 88 s on 16 vCPUs (AMD EPYC).", "r²SCAN DFPT permittivity and Born charges with their ground state (7 atoms, 192 k-points): 26 s on 16 vCPUs (AMD EPYC).", "pydefect, image-charge correction: 2 s on 4 vCPUs (Intel Xeon).", "HSE06 ΔSCF core-level binding energy from a ground state and a spin-polarised core-hole run (63 atoms, 9 k-points): 12 min on 32 vCPUs (AMD EPYC).", "r²SCAN single point (7 atoms, 81 k-points): 3 s on 4 vCPUs (AMD EPYC).", "r²SCAN ΔSCF core-level binding energy from a ground state and a spin-polarised core-hole run (63 atoms, 9 k-points): 58 s on 16 vCPUs (AMD EPYC).", "Together these used 7.2 vCPU-hours."]}}